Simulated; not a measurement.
{"formula": "Rb2ZrTiS5", "space_group": "Cmc2_1", "property": "refractive index and optical absorption", "method": {"name": "r²SCAN+rVV10 by independent particles, moved to HSE06's gap, without excitons, local fields, phonons or spin–orbit coupling", "program": "dft", "known_error": "In our tests on 54 crystals with direct gaps over 1.2 eV, it missed the refractive index measured below the gap by 3% on average, while Abbe numbers were about a quarter too high, and absorption near the edge was often only half the measured."}, "notes": ["The onsets share the error of HSE06's gap. In our tests on 150 semiconductors to which it gave 1 to 4 eV, HSE06 missed the measured gap by 0.3 eV on average, and was up to about 1 eV too narrow in ionic ones.", "Coordinates of k are in the reciprocal axes of the conventional cell.", "The remaining notes are on the crystal's structure and ground state.", "The gap in r²SCAN+rVV10 is typically 20 to 30% too narrow, by our tests."], "structure": {"cell": {"a": 3.887, "b": 18.43, "c": 13.874}, "sites": [["Rb", "4a", 0, 0.1229, 0], ["Rb", "4a", 0, 0.1361, 0.3603], ["Zr", "4a", 0, 0.2082, 0.6525], ["Ti", "4a", 0, 0.4373, 0.2504], ["S", "4a", 0, 0.0481, 0.6587], ["S", "4a", 0, 0.3038, 0.0375], ["S", "4a", 0, 0.3168, 0.2893], ["S", "4a", 0, 0.3325, 0.6787], ["S", "4a", 0, 0.4948, 0.3846]], "relaxed_in": "r²SCAN+rVV10", "starting_structure": "a calculated one from the Alexandria database"}, "values": {"refractive_index_at_long_wavelengths": 2.26, "electronic_permittivity": 5.09, "refractive_index_at_589_nm": 2.44, "refractive_index_at_589_nm_by_polarisation": {"along a": 2.47, "along b": 2.51, "along c": 2.33}, "birefringence_at_long_wavelengths": 0.12, "birefringence_at_589_nm": 0.18, "abbe_number": null, "onset_of_direct_absorption_at_1_per_μm_eV": 2.7, "onset_above_band_gap_eV": 0.1, "onset_of_direct_absorption_at_10_per_μm_eV": 2.8, "direct_absorption_at_589_nm_per_μm": 0, "efficiency_of_an_ideal_solar_cell_0.5_μm_thick_by_direct_absorption_percent": 8.4}, "ground_state": {"method": "r²SCAN+rVV10", "program": "dft", "energy_above_hull_meV_per_atom": 54, "magnetic_order": "none"}, "notes_on_the_results": {"notes": ["Every transition is moved up by 0.69 eV, which makes the least direct gap 2.70 eV, as in HSE06. The band gap in HSE06 is 2.60 eV, and without phonons nothing is absorbed between the two.", "The transition across r²SCAN+rVV10's least direct gap, at a point near k = (0.2, 1, 0), is weak: its Kane energy 2|p|²/m is 0.16 eV, as a mean over polarisations (0.36 along a, 0.11 along b and 0.01 along c). That is summed over the 2 transitions within about 0.03 eV of the lowest. The first transition at that point whose mean Kane energy is 1 eV or more lies 1.71 eV higher. But absorption is strong just above that gap, so the transition across the least direct gap doesn't describe the edge.", "The polarisations' onsets lie close together: their spread, from where one reaches 1 per μm to where all do, is 0.05 eV.", "Up to 10 eV, the mean ε₂, smoothed by 0.1 eV, has peaks of 8.4 at 4.5 eV and 4.7 at 7.3 eV.", "The mean index rises by 0.2158 from 656 to 486 nm, for an Abbe number of 6.7, which doesn't count, since the crystal absorbs at or near those wavelengths.", "Sunlight (AM1.5G) offers 5.0 mA/cm² above the band gap of 2.60 eV, of which a film 500 nm thick on a mirror, with no reflection at its front, absorbs 4.0 by direct transitions. With only the radiative loss of a perfect absorber with that gap, a film's efficiency would be 8.4%."]}, "run_times": {"this_property": ["HSE06 single point with band energies (18 atoms, 20 k-points, bands at 5 k-points): 33 s on 16 vCPUs (Intel Xeon).", "r²SCAN+rVV10 single point with independent-particle optics (18 atoms, 48 k-points, 24-point k-mesh for the optics, 181 bands, k·p interpolation between the k-points): 3.3 min on 4 vCPUs (Intel Xeon).", "r²SCAN+rVV10 single point with independent-particle optics (18 atoms, 48 k-points, 1 k-point for the optics, 53 empty bands): 2.2 min on 4 vCPUs (Intel Xeon).", "Together these used 31 vCPU-minutes."]}}